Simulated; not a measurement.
{"formula": "TeO2", "space_group": "P4_12_12", "property": "point defect", "of": {"defect": "Sb on Te's site"}, "method": {"name": "HSE06 supercell at one k-point, with the atoms relaxed from where r²SCAN left them after a search in PBEsol, and corrected for its size, with r²SCAN's changes of energy in a larger supercell of 96 atoms", "program": "VASP 6.6.1, with our DFT code for the band gap and the permittivities, and pydefect 0.10.1 for the correction", "known_error": "Twenty donors' levels were 0.13 eV from measured ones on average, but the eight deeper than 0.1 eV were 0.3 off and the worst 1.2; it binds localised holes less deeply than our study in r²SCAN, by up to 2 eV in the widest gaps; those tests had no larger supercell and no relaxation in the hybrid."}, "notes": ["Charges from +1 to −1 were calculated, in a supercell of 48 atoms whose images lie 9.7 Å apart. There, at one mean-value k-point, away from Γ, VASP relaxed eleven defect structures with PBEsol, and then, with r²SCAN, the best at each charge that the defect held. A relaxation stops, often at its first step in the second functional, once it is predicted to gain under 4 meV more in the first or 8 meV in the second, and that gain is counted. One that runs out of steps may have up to 50 meV left. The size correction (after Kumagai and Oba) uses a static permittivity of 20 to 24 by axis.", "Only the nearest neighbours are listed, so longer bonds may be left out.", "The remaining notes are on the crystal's structure and ground state.", "The gap in r²SCAN is typically 20 to 30% too narrow, by our tests."], "caution": "Some of these results are doubtful; see the notes after them.", "values": {"host_band_gap_eV": 4.16, "stable_charges": [1, -1], "transition_levels": [{"charges": "+1/-1", "above_valence_band_eV": 1.2, "below_conduction_band_eV": 2.96}]}, "structure": {"cell": {"a": 4.845, "c": 7.704}, "sites": [["Te", "4a", 0.0299, 0.0299, 0], ["O", "8b", 0.1389, 0.262, 0.184]], "relaxed_in": "r²SCAN", "starting_structure": "a calculated one from the Materials Project"}, "ground_state": {"method": "r²SCAN", "program": "our DFT code", "energy_above_hull_meV_per_atom": 0, "magnetic_order": "none"}, "notes_on_the_results": {"notes": ["VASP then relaxed the perfect cell and four of the defect's structures in HSE06, on the same lattice. The perfect cell's atoms moved by up to 0.03 Å, which gained 0.10 eV, and the defect's structures were given the same moves beforehand. The valence-band top is the perfect cell's highest level, moved by r²SCAN's step from its k-point to the true top, and the gap of 4.2 eV is HSE06's by our DFT code. These values leave out spin–orbit coupling, which narrows the ground state's gap by 0.09 eV.", "With r²SCAN, VASP also relaxed the states that are stable or nearly so in a larger supercell, of 96 atoms whose images lie 12.4 Å apart, and corrected them likewise. That changed their energies by −0.02 eV at +1, +0.02 eV at 0 and +0.03 eV at −1. HSE06 wasn't run in that cell, and its energies at those charges are given the same changes.", "As the Fermi level rises through the gap, the defect's charge goes from +1 to −1. (+1/−1) lies 1.20 eV above the valence-band top and 2.96 eV below the conduction-band bottom. It takes more than one electron at once (negative U), and there the charge 0 lies 0.12 eV higher.", "Counting from the valence-band top, the study from r²SCAN's energies, in the same gap, has (+1/0) unsettled at 1.12 eV; (0/−1) at 1.24 eV. That study's energy at a charge of 0 isn't plain r²SCAN's, whose self-interaction tends to spread a carrier. The trapped hole's energy is taken from its orbital, as calculated in the same structure without that carrier.", "At a charge of −1, it has 4 O at 1.97 to 2.20 Å, where Te had 4 O at 1.88 to 2.11 Å. At a charge of +1, it has 5 O at 1.87 to 2.07 Å, where Te had 4 O at 1.88 to 2.11 Å, and lies 0.5 Å off the site.", "The defect's own relaxation in HSE06 gained 0.07 eV at +1, 0.01 eV at 0 and 0.01 eV at −1. With self-interaction taken out, the study in r²SCAN traps a hole 1.24 eV from the valence-band top, at a charge of 0. Methods can differ by half an eV or more on such a carrier, even on one structure.", "The following capture's numbers are only for information, and aren't settled, since one of its two states isn't counted as stable. At a charge of 0 the defect can capture an electron from the conduction-band bottom, which frees 3.08 eV. The atoms then move, by 3.0 amu^½ Å in mass-weighted distance, and give 1.09 eV to phonons, so the emission peaks at 1.99 eV. Of that relaxation, 0.36 eV is the correction for the cell's size, mostly for the ions' polarisation beyond it. The motion and its forces are only those within the cell. By the forces that set off that motion, the phonons' mean energy is 67 meV, and so the Huang–Rhys factor is 16. That makes the band 0.64 eV wide at half its height in the cold, and 0.69 eV at 300 K. The two states' parabolas cross 0.91 eV up, which is the classical barrier to capture without light. Any error in HSE06's gap passes into these energies. This capture is at the level (0/−1), 1.08 eV above the valence-band top and 3.08 eV below the conduction-band bottom. That isn't among the levels above, since the state at a charge of 0 misses being stable by 0.12 eV where it comes nearest. In that state, with one unpaired electron and 68% of the atoms' spin on one Sb and two O, it has 4 O at 1.91 to 2.07 Å, where Te had 4 O at 1.88 to 2.11 Å.", "HSE06 often makes so wide a gap too narrow, by a few tenths of an eV or, in the widest, by over 2 eV, so levels may lie further from one edge or both than is given, and one just inside the true gap may be missed.", "Another form of this crystal is 1 meV per atom lower, so this one may be unstable to a distortion that this supercell can't hold.", "The remaining notes are on the crystal's structure and ground state.", "The crystal's relaxation began in space group P2_12_12_1 with 12 atoms in the primitive cell, and ended within 0.03 Å of the higher symmetry of space group P4_12_12."]}, "run_times": {"this_property": ["Our DFT code, r²SCAN single point, 2 runs (12 atoms): 14 s (75 k-points) and 18 s (216 k-points) on 4 vCPUs (AMD EPYC).", "Our DFT code, HSE06 single point with band energies (12 atoms, 32 k-points, bands at 3 k-points): 34 s on 16 vCPUs (AMD EPYC).", "Our DFT code, r²SCAN single point with band energies (12 atoms, 96 k-points, bands at 4 k-points): 7 s on 4 vCPUs (AMD EPYC).", "Our DFT code, r²SCAN DFPT Γ-point phonons, permittivity and Born charges with their ground state (12 atoms, 75 k-points, further k-points of its own for the field's response): 28 s on 16 vCPUs (AMD EPYC).", "pydefect, finite-size charge corrections, 24 runs: 2 to 3 s each on 4 vCPUs (AMD EPYC), summing to 60 s.", "Its runs, timed or not, include those on the perfect crystal, and the semilocal search for the defect's structures."]}}